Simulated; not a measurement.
{"formula": "Sr", "space_group": "Fm-3m", "property": "phonon-limited electrical resistivity", "method": {"name": "An attempt at harmonic phonons and their coupling to the electrons by linear response in r²SCAN, without spin–orbit coupling, and then at the Boltzmann equation, whose result our own script scales to the converged plasma energy", "program": "dft", "known_error": "In our tests it gave 0.8 to 1.4 times the measured resistivities of 15 elements, and over twice that of Cd."}, "caution": "Some of these results are doubtful; see the notes after them.", "structure": {"cell": {"a": 6.116}, "sites": [["Sr", "4a", 0, 0, 0]], "relaxed_in": "r²SCAN", "starting_structure": "a measured one from the Crystallography Open Database"}, "values": {"resistivity_300K_microohm_cm": null}, "measured": ["The measured resistivity is 13.2 μΩ cm, at 293 K (quoted by Wikipedia).", "A measured resistivity includes scattering by defects, and in a magnet by spins."], "ground_state": {"method": "r²SCAN", "program": "dft", "energy_above_hull_meV_per_atom": 0, "magnetic_order": "ferromagnetic", "kind_of_order_is_decided_in_this_method": false}, "notes_on_the_results": {"notes": ["No value is given. The ground state has moments, which a run in PBEsol didn't keep, and this calculation is of the crystal without them.", "The run for the linear response has 3.0 times as many states at the Fermi level as the ground state's, so its coupling could be that of another state. Relaxed again, its volume is 0.8% smaller. The run's numbers follow all the same. They may be far off.", "The DFT code relaxed the crystal again in r²SCAN, where its volume is 0.8% smaller. Linear response gave its harmonic phonons and their coupling to the electrons, on a mesh that stands for a supercell 17 Å wide. The electrons' smearing of 0.4 eV, with which the phonons were calculated, can hide a weak charge-density wave. For the sums over the Fermi surface, the phonons and their coupling were interpolated onto a much denser mesh.", "By the Boltzmann equation, phonons give a perfect crystal 17.2 μΩ cm at 300 K.", "Carriers, in r²SCAN: a plasma energy of 3.43 eV, 2.07 states per eV per atom at the Fermi level, and a root mean square speed of 0.35 × 10⁶ m/s. The density of states is averaged over much less than 0.1 eV, and a mean over that range differs from it.", "Scattering: λ = 0.19, and λ_tr = 0.20 with each collision counted by how much it turns the current. Half of λ_tr comes from phonons under 7.0 meV. The lifetime, by Drude's formula, is 24.1 fs.", "In μΩ cm, the resistivity is 1207 λ_tr over the square of the plasma energy in eV, times 0.99 for how fully 300 K excites the phonons, and times 0.87 for the rest: the current favours the states that scatter least, and the bands change within kT of the Fermi level. With only the temperature and the phonons' excitation changed, as in Ziman's formula, it rises by 0.338% per K at 300 K, and falls to 3.98 μΩ cm at 77 K, where that formula errs high. Half of the resistivity at 77 K comes from phonons under 6.5 meV.", "The mean free path, weighted by the current, is 15.8 nm. A square wire 8 nm wide along an edge of the cubic cell would have 49.4 μΩ cm, if its walls scatter every electron diffusely. Wires in other directions may differ: in our two tests on cubic metals, they gave up to 7% more in NiAl, and about twice as much in ReO₃.", "By Drude's formula, the resistivity is scaled from the plasma energy on the Fermi surface's mesh to the converged one. The mean free path isn't scaled, and its change with the mesh isn't given. With an eighth of the points on the mesh for the Fermi surface, the resistivity comes out 2% higher, and the wire's differs by 1%. The full mesh's density of states is within 3% of the converged one. The phonons' own mesh wasn't refined.", "The Fermi level lies on a narrow peak, where the density of states is 70% above its mean over about 0.2 eV either way. The smeared phonons don't feel that peak, and scattering would wash it out, so λ may be too high.", "The remaining notes are on the crystal's structure and ground state.", "The magnetic order is undecided, since no order with opposed spins was tried. DFT often gives a metal weak moments that the real one lacks, so this one's may not be real."]}, "run_times": {"this_property": ["r²SCAN single point (1 atom, 6×6×6 k-mesh): 4 s on 4 vCPUs (AMD EPYC).", "r²SCAN relaxation, 2 runs (1 atom): 6 s (12×12×12 k-mesh, 4 steps) and 6 s (16×16×16 k-mesh, 2 steps) on 4 vCPUs (AMD EPYC).", "r²SCAN DFPT electron–phonon coupling with its ground state, Boltzmann resistivity and Eliashberg equations (1 atom, 12×12×12 k-mesh, 4×4×4 q-mesh, 28×28×28 fine k- and q-mesh): 43 s on 16 vCPUs (AMD EPYC).", "Together these used 13 vCPU-minutes."]}}